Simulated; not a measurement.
{"material": "amorphous Lu₀.₉Hf₀.₁O₀.₉₄N₀.₄ on 4H-SiC", "family": "amorphous insulators on GaN and silicon carbide", "design": {"channel": "4H-SiC", "host": "Lu", "guest": "Hf", "share": 0.1, "nitrogen": 0.3}, "what": "one periodic stack of amorphous Lu₀.₉Hf₀.₁O₀.₉₄N₀.₄ and 4H-SiC(0001), with two interfaces", "formula": "Hf4Lu38C120H24N20O47Si120", "method": "Quenched from the melt with the learned potential PET-MAD, and partly relaxed in r²SCAN with the channel's inner planes held. The barriers use this stack's line-up, HSE06 edges for the channel, and dielectric-dependent PBE0 edges for the vibrating glass. The channel is two mirrored halves, whose backs are capped with hydrogen and face each other across a gap.", "check_against_measurements": {"summary": "Barriers for holes were compared with 18 photoemission values from three groups, mostly of simple oxides on GaN. A change of insulator within one group's values was 0.63 eV off, against 1.03 eV for predicting no change, but among the metal oxides alone it was hardly better than predicting no change. Barriers for electrons failed the same check (1.6 eV off, no better than no change), and oxynitrides, the interface's own dipole and the other properties are unchecked.", "properties": {"barrier for holes": {"bar": "missed, with an error in a change of 0.63 eV, where 0.5 was allowed and predicting no change gives 1.03", "least_change_taken_as_resolved": "0.65 eV"}}, "failed": {"barrier for electrons": "an error in a change of 1.63 eV, against a bar of 0.50 and 1.60 for predicting no change"}}, "known_limit": "Against 12 measured cases on GaN and SiC, ten of this method's conduction edges were within about 0.8 eV, as often high as low. MgO's was about 3 eV too low, and that of an oxide of Al and Ti 1.5 eV too high. So a change in the barrier for electrons between insulators was no better than predicting none.", "caveats": ["By our own rule, a cell is partly crystallised if its cations' strongest Bragg peak is over half a perfect crystal's. Glassy ones have 0.15 to 0.4 of it, and some lie between.", "The hybrid's gaps of these glasses can miss those of real films by about 2 eV either way. Silica's is 9.9 eV against a measured 8.9 (Afanas'ev and Stesmans, 2000), and MgO's barriers on GaN are 2.3 eV for holes and 0.1 for electrons, against a measured 1.2 and 2.8 (Supardan and colleagues, 2019)."], "quench_ps": 13.8, "partly_crystallised": false, "strongest_bragg_peak_of_the_cations": 0.266, "barriers_ev": {"electrons": -0.449, "holes": 1.052}, "r2scan_gap_at_one_k_point_ev": 1.659, "largest_force_left_ev_angstrom": 0.538, "structure_from_learned_potential": {"lattice_angstrom": [[9.228, 5.328, 0.0], [-9.228, 5.328, 0.0], [0.0, 0.0, 46.802]], "sites_fractional": [["Si", 0.9975, 0.5021, 0.5894], ["Si", 0.1663, 0.8417, 0.5854], ["Si", 0.9969, 0.9992, 0.5869], ["Si", 0.1653, 0.3332, 0.5867], ["Si", 0.3344, 0.6753, 0.5876], ["Si", 0.3326, 0.1706, 0.5841], ["Si", 0.5075, 0.5018, 0.5848], ["Si", 0.6673, 0.8322, 0.5834], ["Si", 0.4984, 0.0051, 0.5834], ["Si", 0.6663, 0.3328, 0.5839], ["Si", 0.8346, 0.668, 0.5843], ["Si", 0.8268, 0.1614, 0.5863], ["C", 0.1649, 0.669, 0.5739], ["C", 0.3322, 0.0041, 0.571], ["C", 0.1642, 0.1685, 0.5724], ["C", 0.3342, 0.5031, 0.5746], ["C", 0.4997, 0.8358, 0.572], ["C", 0.5005, 0.3341, 0.571], ["C", 0.6684, 0.6673, 0.5707], ["C", 0.8325, 0.0004, 0.5717], ["C", 0.6671, 0.1678, 0.571], ["C", 0.8346, 0.5004, 0.5723], ["C", 0.9991, 0.8357, 0.5716], ["C", 0.9982, 0.334, 0.5746], ["Si", 0.1659, 0.6665, 0.5328], ["Si", 0.3328, 0.0006, 0.5312], ["Si", 0.1657, 0.167, 0.5319], ["Si", 0.3331, 0.5005, 0.5326], ["Si", 0.4994, 0.8333, 0.5316], ["Si", 0.5001, 0.3334, 0.5312], ["Si", 0.6671, 0.6667, 0.531], ["Si", 0.8335, 0.0003, 0.5317], ["Si", 0.6671, 0.1668, 0.5312], ["Si", 0.8344, 0.5002, 0.5319], ["Si", 0.9998, 0.8339, 0.5317], ["Si", 0.9997, 0.3337, 0.5328], ["C", 0.1667, 0.5, 0.5184], ["C", 0.3333, 0.8333, 0.5184], ["C", 0.1667, 1.0, 0.5184], ["C", 0.3333, 0.3333, 0.5184], ["C", 0.5, 0.6667, 0.5184], ["C", 0.5, 0.1667, 0.5184], ["C", 0.6667, 0.5, 0.5184], ["C", 0.8333, 0.8333, 0.5184], ["C", 0.6667, 1.0, 0.5184], ["C", 0.8333, 0.3333, 0.5184], ["C", 0.0, 0.6667, 0.5184], ["C", 0.0, 0.1667, 0.5184], ["Si", 0.1667, 0.5, 0.4779], ["Si", 0.3333, 0.8333, 0.4779], ["Si", 0.1667, 1.0, 0.4779], ["Si", 0.3333, 0.3333, 0.4779], ["Si", 0.5, 0.6667, 0.4779], ["Si", 0.5, 0.1667, 0.4779], ["Si", 0.6667, 0.5, 0.4779], ["Si", 0.8333, 0.8333, 0.4779], ["Si", 0.6667, 1.0, 0.4779], ["Si", 0.8333, 0.3333, 0.4779], ["Si", 0.0, 0.6667, 0.4779], ["Si", 0.0, 0.1667, 0.4779], ["C", 0.1667, 0.6667, 0.4645], ["C", 0.3333, 0.0, 0.4645], ["C", 0.1667, 0.1667, 0.4645], ["C", 0.3333, 0.5, 0.4645], ["C", 0.5, 0.8333, 0.4645], ["C", 0.5, 0.3333, 0.4645], ["C", 0.6667, 0.6667, 0.4645], ["C", 0.8333, 0.0, 0.4645], ["C", 0.6667, 0.1667, 0.4645], ["C", 0.8333, 0.5, 0.4645], ["C", 0.0, 0.8333, 0.4645], ["C", 0.0, 0.3333, 0.4645], ["Si", 0.1667, 0.6667, 0.4241], ["Si", 0.3333, 0.0, 0.4241], ["Si", 0.1667, 0.1667, 0.4241], ["Si", 0.3333, 0.5, 0.4241], ["Si", 0.5, 0.8333, 0.4241], ["Si", 0.5, 0.3333, 0.4241], ["Si", 0.6667, 0.6667, 0.4241], ["Si", 0.8333, 0.0, 0.4241], ["Si", 0.6667, 0.1667, 0.4241], ["Si", 0.8333, 0.5, 0.4241], ["Si", 0.0, 0.8333, 0.4241], ["Si", 0.0, 0.3333, 0.4241], ["C", 1.0, 0.5, 0.4108], ["C", 0.1667, 0.8333, 0.4108], ["C", 0.0, 0.0, 0.4108], ["C", 0.1667, 0.3333, 0.4108], ["C", 0.3333, 0.6667, 0.4108], ["C", 0.3333, 0.1667, 0.4108], ["C", 0.5, 0.5, 0.4108], ["C", 0.6667, 0.8333, 0.4108], ["C", 0.5, 1.0, 0.4108], ["C", 0.6667, 0.3333, 0.4108], ["C", 0.8333, 0.6667, 0.4108], ["C", 0.8333, 0.1667, 0.4108], ["Si", 1.0, 0.5, 0.3703], ["Si", 0.1667, 0.8333, 0.3703], ["Si", 0.0, 0.0, 0.3703], ["Si", 0.1667, 0.3333, 0.3703], ["Si", 0.3333, 0.6667, 0.3703], ["Si", 0.3333, 0.1667, 0.3703], ["Si", 0.5, 0.5, 0.3703], ["Si", 0.6667, 0.8333, 0.3703], ["Si", 0.5, 1.0, 0.3703], ["Si", 0.6667, 0.3333, 0.3703], ["Si", 0.8333, 0.6667, 0.3703], ["Si", 0.8333, 0.1667, 0.3703], ["C", 0.1667, 0.6667, 0.3569], ["C", 0.3333, 0.0, 0.3569], ["C", 0.1667, 0.1667, 0.3569], ["C", 0.3333, 0.5, 0.3569], ["C", 0.5, 0.8333, 0.3569], ["C", 0.5, 0.3333, 0.3569], ["C", 0.6667, 0.6667, 0.3569], ["C", 0.8333, 0.0, 0.3569], ["C", 0.6667, 0.1667, 0.3569], ["C", 0.8333, 0.5, 0.3569], ["C", 0.0, 0.8333, 0.3569], ["C", 0.0, 0.3333, 0.3569], ["H", 0.1667, 0.6667, 0.334], ["H", 0.3333, 0.0, 0.334], ["H", 0.1667, 0.1667, 0.334], ["H", 0.3333, 0.5, 0.334], ["H", 0.5, 0.8333, 0.334], ["H", 0.5, 0.3333, 0.334], ["H", 0.6667, 0.6667, 0.334], ["H", 0.8333, 0.0, 0.334], ["H", 0.6667, 0.1667, 0.334], ["H", 0.8333, 0.5, 0.334], ["H", 0.0, 0.8333, 0.334], ["H", 0.0, 0.3333, 0.334], ["Si", 0.999, 0.4986, 0.001], ["Si", 0.1665, 0.8279, 0.999], ["Si", 0.0019, 0.9994, 0.9986], ["Si", 0.1686, 0.3319, 0.0001], ["Si", 0.3354, 0.6687, 0.001], ["Si", 0.3346, 0.167, 0.0006], ["Si", 0.4972, 0.5032, 0.9989], ["Si", 0.6694, 0.8348, 0.9999], ["Si", 0.5008, 0.0022, 0.0009], ["Si", 0.6659, 0.3434, 0.0007], ["Si", 0.834, 0.6675, 0.0001], ["Si", 0.8362, 0.1661, 0.9994], ["C", 0.1669, 0.6649, 0.0139], ["C", 0.3323, 0.998, 0.0131], ["C", 0.1664, 0.1648, 0.0132], ["C", 0.3315, 0.5006, 0.0139], ["C", 0.5029, 0.8357, 0.0135], ["C", 0.4976, 0.3357, 0.0139], ["C", 0.6678, 0.668, 0.0131], ["C", 0.8362, 0.0009, 0.0128], ["C", 0.6696, 0.1715, 0.0123], ["C", 0.8353, 0.5034, 0.0141], ["C", 0.0015, 0.8338, 0.0126], ["C", 0.0003, 0.3316, 0.013], ["Si", 0.1666, 0.6664, 0.054], ["Si", 0.3328, 0.9994, 0.0537], ["Si", 0.1664, 0.1662, 0.0537], ["Si", 0.3329, 0.4999, 0.0539], ["Si", 0.5006, 0.8336, 0.0539], ["Si", 0.4994, 0.3339, 0.0539], ["Si", 0.6669, 0.6668, 0.0536], ["Si", 0.8341, 0.0002, 0.0536], ["Si", 0.6674, 0.1678, 0.0535], ["Si", 0.8336, 0.5009, 0.0542], ["Si", 0.0003, 0.8336, 0.0534], ["Si", 0.0, 0.3328, 0.0537], ["C", 0.1667, 0.5, 0.0671], ["C", 0.3333, 0.8333, 0.0671], ["C", 0.1667, 1.0, 0.0671], ["C", 0.3333, 0.3333, 0.0671], ["C", 0.5, 0.6667, 0.0671], ["C", 0.5, 0.1667, 0.0671], ["C", 0.6667, 0.5, 0.0671], ["C", 0.8333, 0.8333, 0.0671], ["C", 0.6667, 1.0, 0.0671], ["C", 0.8333, 0.3333, 0.0671], ["C", 0.0, 0.6667, 0.0671], ["C", 0.0, 0.1667, 0.0671], ["Si", 0.1667, 0.5, 0.1076], ["Si", 0.3333, 0.8333, 0.1076], ["Si", 0.1667, 1.0, 0.1076], ["Si", 0.3333, 0.3333, 0.1076], ["Si", 0.5, 0.6667, 0.1076], ["Si", 0.5, 0.1667, 0.1076], ["Si", 0.6667, 0.5, 0.1076], ["Si", 0.8333, 0.8333, 0.1076], ["Si", 0.6667, 1.0, 0.1076], ["Si", 0.8333, 0.3333, 0.1076], ["Si", 0.0, 0.6667, 0.1076], ["Si", 0.0, 0.1667, 0.1076], ["C", 0.1667, 0.6667, 0.1211], ["C", 0.3333, 0.0, 0.1211], ["C", 0.1667, 0.1667, 0.1211], ["C", 0.3333, 0.5, 0.1211], ["C", 0.5, 0.8333, 0.1211], ["C", 0.5, 0.3333, 0.1211], ["C", 0.6667, 0.6667, 0.1211], ["C", 0.8333, 0.0, 0.1211], ["C", 0.6667, 0.1667, 0.1211], ["C", 0.8333, 0.5, 0.1211], ["C", 0.0, 0.8333, 0.1211], ["C", 0.0, 0.3333, 0.1211], ["Si", 0.1667, 0.6667, 0.1614], ["Si", 0.3333, 0.0, 0.1614], ["Si", 0.1667, 0.1667, 0.1614], ["Si", 0.3333, 0.5, 0.1614], ["Si", 0.5, 0.8333, 0.1614], ["Si", 0.5, 0.3333, 0.1614], ["Si", 0.6667, 0.6667, 0.1614], ["Si", 0.8333, 0.0, 0.1614], ["Si", 0.6667, 0.1667, 0.1614], ["Si", 0.8333, 0.5, 0.1614], ["Si", 0.0, 0.8333, 0.1614], ["Si", 0.0, 0.3333, 0.1614], ["C", 1.0, 0.5, 0.1747], ["C", 0.1667, 0.8333, 0.1747], ["C", 0.0, 0.0, 0.1747], ["C", 0.1667, 0.3333, 0.1747], ["C", 0.3333, 0.6667, 0.1747], ["C", 0.3333, 0.1667, 0.1747], ["C", 0.5, 0.5, 0.1747], ["C", 0.6667, 0.8333, 0.1747], ["C", 0.5, 1.0, 0.1747], ["C", 0.6667, 0.3333, 0.1747], ["C", 0.8333, 0.6667, 0.1747], ["C", 0.8333, 0.1667, 0.1747], ["Si", 1.0, 0.5, 0.2152], ["Si", 0.1667, 0.8333, 0.2152], ["Si", 0.0, 0.0, 0.2152], ["Si", 0.1667, 0.3333, 0.2152], ["Si", 0.3333, 0.6667, 0.2152], ["Si", 0.3333, 0.1667, 0.2152], ["Si", 0.5, 0.5, 0.2152], ["Si", 0.6667, 0.8333, 0.2152], ["Si", 0.5, 1.0, 0.2152], ["Si", 0.6667, 0.3333, 0.2152], ["Si", 0.8333, 0.6667, 0.2152], ["Si", 0.8333, 0.1667, 0.2152], ["C", 0.1667, 0.6667, 0.2287], ["C", 0.3333, 0.0, 0.2287], ["C", 0.1667, 0.1667, 0.2287], ["C", 0.3333, 0.5, 0.2287], ["C", 0.5, 0.8333, 0.2287], ["C", 0.5, 0.3333, 0.2287], ["C", 0.6667, 0.6667, 0.2287], ["C", 0.8333, 0.0, 0.2287], ["C", 0.6667, 0.1667, 0.2287], ["C", 0.8333, 0.5, 0.2287], ["C", 0.0, 0.8333, 0.2287], ["C", 0.0, 0.3333, 0.2287], ["H", 0.1667, 0.6667, 0.2515], ["H", 0.3333, 0.0, 0.2515], ["H", 0.1667, 0.1667, 0.2515], ["H", 0.3333, 0.5, 0.2515], ["H", 0.5, 0.8333, 0.2515], ["H", 0.5, 0.3333, 0.2515], ["H", 0.6667, 0.6667, 0.2515], ["H", 0.8333, 0.0, 0.2515], ["H", 0.6667, 0.1667, 0.2515], ["H", 0.8333, 0.5, 0.2515], ["H", 0.0, 0.8333, 0.2515], ["H", 0.0, 0.3333, 0.2515], ["O", 0.8075, 0.3057, 0.6779], ["Lu", 0.7253, 0.0917, 0.6958], ["Lu", 0.6581, 0.6245, 0.9353], ["Lu", 0.6731, 0.1974, 0.9455], ["Lu", 0.1589, 0.1395, 0.6482], ["Hf", 0.1325, 0.0613, 0.8778], ["O", 0.0021, 0.9968, 0.9628], ["Lu", 0.3744, 0.0051, 0.7046], ["N", 0.1577, 0.8098, 0.9623], ["O", 0.197, 0.5048, 0.734], ["O", 0.2573, 0.2471, 0.7381], ["Lu", 0.9875, 0.3935, 0.7537], ["Lu", 0.4995, 0.8441, 0.9368], ["O", 0.2103, 0.0604, 0.7907], ["N", 0.0267, 0.8092, 0.9068], ["O", 0.168, 0.3318, 0.6241], ["O", 0.9352, 0.2936, 0.8472], ["N", 0.1189, 0.3682, 0.7894], ["N", 0.5694, 0.4992, 0.733], ["O", 0.1707, 0.3284, 0.965], ["Lu", 0.3179, 0.4842, 0.7675], ["N", 0.4878, 0.5126, 0.9633], ["O", 0.8552, 0.163, 0.7364], ["O", 0.4064, 0.3762, 0.7957], ["O", 0.036, 0.1897, 0.6807], ["N", 0.2079, 0.7749, 0.6917], ["O", 0.4977, 0.0168, 0.6182], ["O", 0.5555, 0.4296, 0.9108], ["O", 0.2165, 0.566, 0.8547], ["O", 0.659, 0.3263, 0.6188], ["Lu", 0.9942, 0.7285, 0.7119], ["N", 0.4371, 0.5884, 0.6846], ["O", 0.9364, 0.8908, 0.7241], ["Hf", 0.9947, 0.6621, 0.9386], ["O", 0.8355, 0.6627, 0.9642], ["N", 0.9907, 0.5028, 0.6272], ["Hf", 0.5114, 0.7239, 0.8757], ["O", 0.5165, 0.8938, 0.7251], ["N", 0.3187, 0.0997, 0.8987], ["O", 0.3398, 0.68, 0.9656], ["O", 0.5073, 0.0096, 0.9655], ["O", 0.3709, 0.7898, 0.8985], ["O", 0.2854, 0.876, 0.8408], ["Lu", 0.9598, 0.3029, 0.6481], ["Lu", 0.3351, 0.6857, 0.71], ["Lu", 0.4661, 0.0236, 0.879], ["O", 0.9967, 0.4959, 0.9658], ["N", 0.8017, 0.6963, 0.8077], ["Lu", 0.1653, 0.7081, 0.6455], ["O", 0.7153, 0.9055, 0.6764], ["Lu", 0.1068, 0.8508, 0.8129], ["N", 0.2322, 0.254, 0.8564], ["O", 0.5786, 0.2291, 0.8557], ["O", 0.6663, 0.8219, 0.6185], ["O", 0.5743, 0.3668, 0.6753], ["Lu", 0.6772, 0.7106, 0.7074], ["O", 0.5255, 0.5038, 0.6193], ["O", 0.1729, 0.8628, 0.6198], ["Lu", 0.1825, 0.5045, 0.9417], ["O", 0.0758, 0.6612, 0.79], ["Lu", 0.3983, 0.2129, 0.7671], ["Lu", 0.8474, 0.9999, 0.9322], ["N", 0.3452, 0.6933, 0.6252], ["Lu", 0.8523, 0.5648, 0.7806], ["Lu", 0.371, 0.5206, 0.6411], ["Lu", 0.8264, 0.8244, 0.6466], ["Lu", 0.1527, 0.7081, 0.8774], ["Lu", 0.5729, 0.6022, 0.8104], ["O", 0.8311, 0.3647, 0.7953], ["O", 0.0215, 0.9345, 0.8447], ["Lu", 0.719, 0.1973, 0.8287], ["O", 0.83, 0.6642, 0.6192], ["N", 0.6513, 0.7967, 0.909], ["Lu", 0.362, 0.3362, 0.9367], ["O", 0.3307, 0.1629, 0.9655], ["O", 0.3334, 0.1802, 0.6192], ["Lu", 0.4732, 0.3503, 0.8698], ["O", 0.2817, 0.4476, 0.9094], ["O", 0.622, 0.0574, 0.9116], ["N", 0.5364, 0.1771, 0.7348], ["N", 0.8981, 0.5295, 0.7368], ["Lu", 0.5449, 0.8844, 0.6437], ["O", 0.0196, 0.1262, 0.9023], ["O", 0.6652, 0.3612, 0.9663], ["Lu", 0.4914, 0.1818, 0.6468], ["Lu", 0.1823, 0.9883, 0.9381], ["Lu", 0.4051, 0.3752, 0.7022], ["Lu", 0.0517, 0.4869, 0.8209], ["Lu", 0.0335, 0.1148, 0.7234], ["O", 0.4374, 0.6853, 0.7931], ["Lu", 0.1744, 0.2211, 0.8122], ["O", 0.9841, 0.6397, 0.8464], ["O", 0.8105, 0.148, 0.6211], ["O", 0.6758, 0.8426, 0.9645], ["Lu", 0.8365, 0.7159, 0.8535], ["Lu", 0.1177, 0.3548, 0.8766], ["O", 0.8325, 0.1575, 0.9631], ["Hf", 0.4375, 0.8526, 0.817], ["O", 0.5273, 0.0344, 0.6737], ["N", 0.57, 0.9011, 0.8499], ["N", 0.9914, 0.9939, 0.623], ["N", 0.8205, 0.6646, 0.6812], ["Lu", 0.6247, 0.0619, 0.7563], ["N", 0.5455, 0.0428, 0.7974], ["O", 0.0574, 0.5473, 0.911], ["Lu", 0.693, 0.397, 0.7158], ["N", 0.5763, 0.589, 0.8553], ["O", 0.3038, 0.1287, 0.6801], ["Lu", 0.7814, 0.4927, 0.6494]]}, "structure_after_r2scan": {"lattice_angstrom": [[9.228, 5.328, 0.0], [-9.228, 5.328, 0.0], [0.0, 0.0, 46.802]], "sites_fractional": [["Si", 0.9964, 0.501, 0.5886], ["Si", 0.1664, 0.8399, 0.5854], ["Si", 0.9959, 0.9958, 0.587], ["Si", 0.1648, 0.33, 0.5863], ["Si", 0.3336, 0.6722, 0.5875], ["Si", 0.3324, 0.1687, 0.5843], ["Si", 0.5076, 0.5002, 0.5848], ["Si", 0.6663, 0.831, 0.5837], ["Si", 0.4986, 0.0016, 0.5841], ["Si", 0.6641, 0.3299, 0.5841], ["Si", 0.8332, 0.6653, 0.5844], ["Si", 0.8264, 0.1601, 0.586], ["C", 0.165, 0.6678, 0.5738], ["C", 0.3331, 0.0026, 0.5714], ["C", 0.1636, 0.1655, 0.5726], ["C", 0.3337, 0.5006, 0.5745], ["C", 0.4991, 0.8335, 0.5721], ["C", 0.4994, 0.3324, 0.571], ["C", 0.668, 0.6666, 0.5709], ["C", 0.832, 0.9987, 0.5719], ["C", 0.6658, 0.1654, 0.5712], ["C", 0.8324, 0.4979, 0.5722], ["C", 0.9986, 0.833, 0.5717], ["C", 0.9982, 0.3325, 0.5744], ["Si", 0.166, 0.6665, 0.5326], ["Si", 0.3332, 0.0005, 0.5314], ["Si", 0.1656, 0.1662, 0.5319], ["Si", 0.3331, 0.5001, 0.5325], ["Si", 0.4994, 0.8331, 0.5317], ["Si", 0.4999, 0.3331, 0.5312], ["Si", 0.6671, 0.6666, 0.5312], ["Si", 0.8334, 0.9998, 0.5318], ["Si", 0.6667, 0.1663, 0.5314], ["Si", 0.8338, 0.4997, 0.5319], ["Si", 0.9996, 0.8334, 0.5318], ["Si", 0.9997, 0.3333, 0.5326], ["C", 0.1667, 0.5, 0.5184], ["C", 0.3333, 0.8333, 0.5184], ["C", 0.1667, 1.0, 0.5184], ["C", 0.3333, 0.3333, 0.5184], ["C", 0.5, 0.6667, 0.5184], ["C", 0.5, 0.1667, 0.5184], ["C", 0.6667, 0.5, 0.5184], ["C", 0.8333, 0.8333, 0.5184], ["C", 0.6667, 1.0, 0.5184], ["C", 0.8333, 0.3333, 0.5184], ["C", 0.0, 0.6667, 0.5184], ["C", 0.0, 0.1667, 0.5184], ["Si", 0.1667, 0.5, 0.4779], ["Si", 0.3333, 0.8333, 0.4779], ["Si", 0.1667, 1.0, 0.4779], ["Si", 0.3333, 0.3333, 0.4779], ["Si", 0.5, 0.6667, 0.4779], ["Si", 0.5, 0.1667, 0.4779], ["Si", 0.6667, 0.5, 0.4779], ["Si", 0.8333, 0.8333, 0.4779], ["Si", 0.6667, 1.0, 0.4779], ["Si", 0.8333, 0.3333, 0.4779], ["Si", 0.0, 0.6667, 0.4779], ["Si", 0.0, 0.1667, 0.4779], ["C", 0.1667, 0.6667, 0.4645], ["C", 0.3333, 0.0, 0.4645], ["C", 0.1667, 0.1667, 0.4645], ["C", 0.3333, 0.5, 0.4645], ["C", 0.5, 0.8333, 0.4645], ["C", 0.5, 0.3333, 0.4645], ["C", 0.6667, 0.6667, 0.4645], ["C", 0.8333, 0.0, 0.4645], ["C", 0.6667, 0.1667, 0.4645], ["C", 0.8333, 0.5, 0.4645], ["C", 0.0, 0.8333, 0.4645], ["C", 0.0, 0.3333, 0.4645], ["Si", 0.1667, 0.6667, 0.4241], ["Si", 0.3333, 0.0, 0.4241], ["Si", 0.1667, 0.1667, 0.4241], ["Si", 0.3333, 0.5, 0.4241], ["Si", 0.5, 0.8333, 0.4241], ["Si", 0.5, 0.3333, 0.4241], ["Si", 0.6667, 0.6667, 0.4241], ["Si", 0.8333, 0.0, 0.4241], ["Si", 0.6667, 0.1667, 0.4241], ["Si", 0.8333, 0.5, 0.4241], ["Si", 0.0, 0.8333, 0.4241], ["Si", 0.0, 0.3333, 0.4241], ["C", 1.0, 0.5, 0.4108], ["C", 0.1667, 0.8333, 0.4108], ["C", 0.0, 0.0, 0.4108], ["C", 0.1667, 0.3333, 0.4108], ["C", 0.3333, 0.6667, 0.4108], ["C", 0.3333, 0.1667, 0.4108], ["C", 0.5, 0.5, 0.4108], ["C", 0.6667, 0.8333, 0.4108], ["C", 0.5, 1.0, 0.4108], ["C", 0.6667, 0.3333, 0.4108], ["C", 0.8333, 0.6667, 0.4108], ["C", 0.8333, 0.1667, 0.4108], ["Si", 1.0, 0.5, 0.3703], ["Si", 0.1667, 0.8333, 0.3703], ["Si", 0.0, 0.0, 0.3703], ["Si", 0.1667, 0.3333, 0.3703], ["Si", 0.3333, 0.6667, 0.3703], ["Si", 0.3333, 0.1667, 0.3703], ["Si", 0.5, 0.5, 0.3703], ["Si", 0.6667, 0.8333, 0.3703], ["Si", 0.5, 1.0, 0.3703], ["Si", 0.6667, 0.3333, 0.3703], ["Si", 0.8333, 0.6667, 0.3703], ["Si", 0.8333, 0.1667, 0.3703], ["C", 0.1667, 0.6667, 0.3569], ["C", 0.3333, 0.0, 0.3569], ["C", 0.1667, 0.1667, 0.3569], ["C", 0.3333, 0.5, 0.3569], ["C", 0.5, 0.8333, 0.3569], ["C", 0.5, 0.3333, 0.3569], ["C", 0.6667, 0.6667, 0.3569], ["C", 0.8333, 0.0, 0.3569], ["C", 0.6667, 0.1667, 0.3569], ["C", 0.8333, 0.5, 0.3569], ["C", 0.0, 0.8333, 0.3569], ["C", 0.0, 0.3333, 0.3569], ["H", 0.1667, 0.6667, 0.334], ["H", 0.3333, 0.0, 0.334], ["H", 0.1667, 0.1667, 0.334], ["H", 0.3333, 0.5, 0.334], ["H", 0.5, 0.8333, 0.334], ["H", 0.5, 0.3333, 0.334], ["H", 0.6667, 0.6667, 0.334], ["H", 0.8333, 0.0, 0.334], ["H", 0.6667, 0.1667, 0.334], ["H", 0.8333, 0.5, 0.334], ["H", 0.0, 0.8333, 0.334], ["H", 0.0, 0.3333, 0.334], ["Si", 0.0026, 0.4987, 0.0014], ["Si", 0.1661, 0.827, 0.9995], ["Si", 0.0007, 0.9988, 0.9995], ["Si", 0.1681, 0.3318, 0.9999], ["Si", 0.3367, 0.6686, 0.0014], ["Si", 0.3383, 0.1663, 0.0005], ["Si", 0.4991, 0.501, 0.999], ["Si", 0.6721, 0.836, 0.0003], ["Si", 0.5016, 0.0018, 0.0006], ["Si", 0.6723, 0.3362, 0.0001], ["Si", 0.8343, 0.6652, 0.0004], ["Si", 0.8355, 0.1657, 0.9984], ["C", 0.169, 0.6655, 0.0143], ["C", 0.3327, 0.9975, 0.0132], ["C", 0.1693, 0.1654, 0.0126], ["C", 0.3331, 0.4996, 0.0137], ["C", 0.5041, 0.8355, 0.0134], ["C", 0.5027, 0.3343, 0.0131], ["C", 0.6683, 0.6668, 0.013], ["C", 0.8371, 0.0014, 0.0134], ["C", 0.6696, 0.1674, 0.0131], ["C", 0.837, 0.5015, 0.0139], ["C", 0.001, 0.8325, 0.0129], ["C", 0.001, 0.331, 0.013], ["Si", 0.167, 0.6666, 0.0541], ["Si", 0.3329, 0.9993, 0.0537], ["Si", 0.167, 0.1664, 0.0535], ["Si", 0.333, 0.4997, 0.0538], ["Si", 0.5009, 0.8339, 0.0538], ["Si", 0.5003, 0.3335, 0.0535], ["Si", 0.6669, 0.6666, 0.0535], ["Si", 0.8341, 0.0004, 0.0536], ["Si", 0.6674, 0.1667, 0.0535], ["Si", 0.8338, 0.5003, 0.054], ["Si", 1.0, 0.8331, 0.0535], ["Si", 1.0, 0.3325, 0.0536], ["C", 0.1667, 0.5, 0.0671], ["C", 0.3333, 0.8333, 0.0671], ["C", 0.1667, 1.0, 0.0671], ["C", 0.3333, 0.3333, 0.0671], ["C", 0.5, 0.6667, 0.0671], ["C", 0.5, 0.1667, 0.0671], ["C", 0.6667, 0.5, 0.0671], ["C", 0.8333, 0.8333, 0.0671], ["C", 0.6667, 1.0, 0.0671], ["C", 0.8333, 0.3333, 0.0671], ["C", 0.0, 0.6667, 0.0671], ["C", 0.0, 0.1667, 0.0671], ["Si", 0.1667, 0.5, 0.1076], ["Si", 0.3333, 0.8333, 0.1076], ["Si", 0.1667, 1.0, 0.1076], ["Si", 0.3333, 0.3333, 0.1076], ["Si", 0.5, 0.6667, 0.1076], ["Si", 0.5, 0.1667, 0.1076], ["Si", 0.6667, 0.5, 0.1076], ["Si", 0.8333, 0.8333, 0.1076], ["Si", 0.6667, 1.0, 0.1076], ["Si", 0.8333, 0.3333, 0.1076], ["Si", 0.0, 0.6667, 0.1076], ["Si", 0.0, 0.1667, 0.1076], ["C", 0.1667, 0.6667, 0.1211], ["C", 0.3333, 0.0, 0.1211], ["C", 0.1667, 0.1667, 0.1211], ["C", 0.3333, 0.5, 0.1211], ["C", 0.5, 0.8333, 0.1211], ["C", 0.5, 0.3333, 0.1211], ["C", 0.6667, 0.6667, 0.1211], ["C", 0.8333, 0.0, 0.1211], ["C", 0.6667, 0.1667, 0.1211], ["C", 0.8333, 0.5, 0.1211], ["C", 0.0, 0.8333, 0.1211], ["C", 0.0, 0.3333, 0.1211], ["Si", 0.1667, 0.6667, 0.1614], ["Si", 0.3333, 0.0, 0.1614], ["Si", 0.1667, 0.1667, 0.1614], ["Si", 0.3333, 0.5, 0.1614], ["Si", 0.5, 0.8333, 0.1614], ["Si", 0.5, 0.3333, 0.1614], ["Si", 0.6667, 0.6667, 0.1614], ["Si", 0.8333, 0.0, 0.1614], ["Si", 0.6667, 0.1667, 0.1614], ["Si", 0.8333, 0.5, 0.1614], ["Si", 0.0, 0.8333, 0.1614], ["Si", 0.0, 0.3333, 0.1614], ["C", 1.0, 0.5, 0.1747], ["C", 0.1667, 0.8333, 0.1747], ["C", 0.0, 0.0, 0.1747], ["C", 0.1667, 0.3333, 0.1747], ["C", 0.3333, 0.6667, 0.1747], ["C", 0.3333, 0.1667, 0.1747], ["C", 0.5, 0.5, 0.1747], ["C", 0.6667, 0.8333, 0.1747], ["C", 0.5, 1.0, 0.1747], ["C", 0.6667, 0.3333, 0.1747], ["C", 0.8333, 0.6667, 0.1747], ["C", 0.8333, 0.1667, 0.1747], ["Si", 1.0, 0.5, 0.2152], ["Si", 0.1667, 0.8333, 0.2152], ["Si", 0.0, 0.0, 0.2152], ["Si", 0.1667, 0.3333, 0.2152], ["Si", 0.3333, 0.6667, 0.2152], ["Si", 0.3333, 0.1667, 0.2152], ["Si", 0.5, 0.5, 0.2152], ["Si", 0.6667, 0.8333, 0.2152], ["Si", 0.5, 1.0, 0.2152], ["Si", 0.6667, 0.3333, 0.2152], ["Si", 0.8333, 0.6667, 0.2152], ["Si", 0.8333, 0.1667, 0.2152], ["C", 0.1667, 0.6667, 0.2287], ["C", 0.3333, 0.0, 0.2287], ["C", 0.1667, 0.1667, 0.2287], ["C", 0.3333, 0.5, 0.2287], ["C", 0.5, 0.8333, 0.2287], ["C", 0.5, 0.3333, 0.2287], ["C", 0.6667, 0.6667, 0.2287], ["C", 0.8333, 0.0, 0.2287], ["C", 0.6667, 0.1667, 0.2287], ["C", 0.8333, 0.5, 0.2287], ["C", 0.0, 0.8333, 0.2287], ["C", 0.0, 0.3333, 0.2287], ["H", 0.1667, 0.6667, 0.2515], ["H", 0.3333, 0.0, 0.2515], ["H", 0.1667, 0.1667, 0.2515], ["H", 0.3333, 0.5, 0.2515], ["H", 0.5, 0.8333, 0.2515], ["H", 0.5, 0.3333, 0.2515], ["H", 0.6667, 0.6667, 0.2515], ["H", 0.8333, 0.0, 0.2515], ["H", 0.6667, 0.1667, 0.2515], ["H", 0.8333, 0.5, 0.2515], ["H", 0.0, 0.8333, 0.2515], ["H", 0.0, 0.3333, 0.2515], ["O", 0.821, 0.3132, 0.6771], ["Lu", 0.7624, 0.1011, 0.6924], ["Lu", 0.6595, 0.6046, 0.9347], ["Lu", 0.567, 0.1868, 0.9366], ["Lu", 0.156, 0.1318, 0.6483], ["Hf", 0.1447, 0.0375, 0.8792], ["O", 0.0006, 0.9972, 0.9638], ["Lu", 0.3817, 0.9904, 0.7051], ["N", 0.1514, 0.8086, 0.9628], ["O", 0.1884, 0.4797, 0.7346], ["O", 0.2548, 0.2289, 0.7372], ["Lu", 0.9824, 0.3737, 0.7553], ["Lu", 0.5069, 0.8415, 0.9384], ["O", 0.2205, 0.046, 0.7904], ["N", 0.034, 0.8028, 0.9053], ["O", 0.1661, 0.3244, 0.6239], ["O", 0.9483, 0.2747, 0.8473], ["N", 0.1184, 0.3454, 0.7899], ["N", 0.5636, 0.4798, 0.7326], ["O", 0.1738, 0.332, 0.9644], ["Lu", 0.3179, 0.4654, 0.7677], ["N", 0.4895, 0.504, 0.9631], ["O", 0.8526, 0.145, 0.7361], ["O", 0.4056, 0.3588, 0.7963], ["O", 0.0074, 0.1637, 0.6813], ["N", 0.2052, 0.7626, 0.6913], ["O", 0.4984, 0.006, 0.6191], ["O", 0.554, 0.3811, 0.9151], ["O", 0.219, 0.5456, 0.8555], ["O", 0.6537, 0.3195, 0.6189], ["Lu", 0.9914, 0.7139, 0.7123], ["N", 0.4313, 0.5739, 0.6843], ["O", 0.9316, 0.8742, 0.7256], ["Hf", 0.9937, 0.6546, 0.9393], ["O", 0.835, 0.6586, 0.9642], ["N", 0.9886, 0.5014, 0.6261], ["Hf", 0.4921, 0.6745, 0.8802], ["O", 0.4825, 0.8603, 0.7282], ["N", 0.337, 0.0823, 0.9], ["O", 0.3409, 0.679, 0.9661], ["O", 0.4986, 0.0055, 0.9655], ["O", 0.3657, 0.7707, 0.9009], ["O", 0.295, 0.8623, 0.8409], ["Lu", 0.9663, 0.3079, 0.6457], ["Lu", 0.3198, 0.6611, 0.7104], ["Lu", 0.4773, 0.9901, 0.8781], ["O", 0.011, 0.5036, 0.9663], ["N", 0.7917, 0.6747, 0.8096], ["Lu", 0.1622, 0.702, 0.6449], ["O", 0.708, 0.8852, 0.6779], ["Lu", 0.1213, 0.8404, 0.814], ["N", 0.2443, 0.2346, 0.8574], ["O", 0.5885, 0.2035, 0.8562], ["O", 0.6641, 0.822, 0.619], ["O", 0.5743, 0.354, 0.6756], ["Lu", 0.6746, 0.6956, 0.7078], ["O", 0.5255, 0.5019, 0.6194], ["O", 0.1732, 0.8594, 0.62], ["Lu", 0.188, 0.5108, 0.9412], ["O", 0.0829, 0.6508, 0.7906], ["Lu", 0.4001, 0.205, 0.7657], ["Lu", 0.8461, 0.0126, 0.9349], ["N", 0.3413, 0.6851, 0.6252], ["Lu", 0.8572, 0.556, 0.7824], ["Lu", 0.3672, 0.5117, 0.6407], ["Lu", 0.8232, 0.8174, 0.6463], ["Lu", 0.1537, 0.6919, 0.8786], ["Lu", 0.5651, 0.579, 0.8151], ["O", 0.8408, 0.3572, 0.7966], ["O", 0.0294, 0.9238, 0.8443], ["Lu", 0.7342, 0.1873, 0.828], ["O", 0.8277, 0.6591, 0.6194], ["N", 0.6396, 0.7707, 0.9106], ["Lu", 0.3492, 0.3327, 0.9375], ["O", 0.3425, 0.1615, 0.9643], ["O", 0.3317, 0.1771, 0.6196], ["Lu", 0.4808, 0.3166, 0.8719], ["O", 0.3035, 0.4634, 0.9076], ["O", 0.6276, 0.0504, 0.9134], ["N", 0.5383, 0.1608, 0.7362], ["N", 0.8968, 0.515, 0.7378], ["Lu", 0.5367, 0.8691, 0.646], ["O", 0.0496, 0.115, 0.906], ["O", 0.6849, 0.3443, 0.9657], ["Lu", 0.4884, 0.1693, 0.6469], ["Lu", 0.169, 0.9829, 0.9395], ["Lu", 0.4041, 0.3628, 0.7013], ["Lu", 0.0609, 0.4739, 0.8218], ["Lu", 0.0316, 0.0979, 0.7244], ["O", 0.4313, 0.6573, 0.7943], ["Lu", 0.179, 0.2006, 0.8133], ["O", 0.9897, 0.6253, 0.8462], ["O", 0.8134, 0.1501, 0.621], ["O", 0.6812, 0.8452, 0.9651], ["Lu", 0.8425, 0.7013, 0.8548], ["Lu", 0.129, 0.3344, 0.8769], ["O", 0.8389, 0.1572, 0.9636], ["Hf", 0.4434, 0.827, 0.8177], ["O", 0.5434, 0.0343, 0.6753], ["N", 0.5547, 0.8451, 0.8518], ["N", 0.989, 0.9893, 0.6232], ["N", 0.8198, 0.6554, 0.6816], ["Lu", 0.6215, 0.0332, 0.7555], ["N", 0.5773, 0.0167, 0.7989], ["O", 0.0522, 0.5366, 0.9113], ["Lu", 0.6916, 0.3801, 0.7164], ["N", 0.5811, 0.5553, 0.8601], ["O", 0.3006, 0.1129, 0.68], ["Lu", 0.7799, 0.4847, 0.6494]]}, "definitions": "The barrier for holes is the channel's valence edge less the insulator's, and that for electrons is the insulator's conduction edge less the channel's. By our own rule, the glass's valence edge passes over one filled level for every 20 anions, which in oxides usually puts it 0.2 to 0.7 eV under the highest, and with nitrogen can put it further. Its conduction edge passes over up to as many empty levels that are spread over fewer than ten atoms.", "run_times": ["r²SCAN and HSE06 on the channel's crystal (8 atoms): 8 s on 16 vCPUs (Intel Xeon).", "melt, quench and vibrations of the glass with PET-MAD, 6 runs (101 atoms): 1,568 to 1,692 s each on 4 vCPUs (AMD EPYC).", "r²SCAN relaxation of the glass in the DFT code, 6 runs (101 atoms): 495 to 1,159 s each on 16 vCPUs (AMD EPYC, Intel Xeon).", "levels of the glass in the DFT code, once with HSE06 and twice with dielectric-dependent PBE0, 6 runs (101 atoms): 667 to 1,086 s each on 16 vCPUs (AMD EPYC, Intel Xeon).", "melt and quench of the insulator on the channel with PET-MAD, 10 runs (277 atoms): 819 to 1,585 s each on 16 vCPUs (AMD EPYC, Intel Xeon).", "r²SCAN relaxation of the stack in the DFT code, 10 runs (373 atoms): 244 to 989 s each on 16 vCPUs (AMD EPYC, Intel Xeon)."]}